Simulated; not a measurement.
{"step": "COH* → OH* + C*", "face": "Ir(111)", "about": "Part of a network of reactions for the thermal atomic layer deposition of Ir on itself. The slab was cut from the crystal at rev-vdW-DF2's lattice (a = 3.859 Å), and is 11.1 Å thick, with its lowest 67% of atoms held. In rev-vdW-DF2's tests of this slab with Cl, CO and an adatom, a finer k-mesh than the energies' moved an energy of adsorption by up to 0.02 eV (1.0%), a wider cell (where the site was the same) by 0.05 eV (2.3%), and more held layers by 0.06 eV (2.9%), where the percentages are of those energies' mean size.", "method": "Plane-wave PAW DFT in our DFT code. rev-vdW-DF2 made the structures and vibrations, from starts that learned potentials proposed, and r²SCAN+rVV10, optB88-vdW and RPBE are single points on those structures. optB88-vdW is close kin to rev-vdW-DF2, so their agreement shows little, and RPBE has no dispersion, so it binds large fragments too weakly. A star marks what is adsorbed. Each fragment is alone in its cell on a clean face, where a film that grows is crowded and rough. Energies are electronic, with no zero-point energy unless they say so. The slab is Ir96, with its lowest 64 atoms held, in a cell of 1.03 nm² by 27.5 Å, with a dipole correction. Its k-mesh is 2×2 shifted for structures and 3×3 shifted for energies, which are extrapolated from a Gaussian smearing of 0.2 eV. Each energy had a search for lower electronic states. rev-vdW-DF2's also tested for a magnet, and the other methods have spin only where it found one. Wavenumbers are with the slab held still, so by the reduced mass the stretch of a bond to one of its atoms is too low, by up to about half where that atom is much the lighter. Reactants and products are each at their lowest found, and apart, from runs that aren't among those timed here. Atoms count as bonded within 1.22 times the sum of their covalent radii plus 0.1 Å, and hollows of different stacking aren't told apart.", "search": "The learned potential PET-MAD began 18 scans and 40 guesses with the bonds half made, and refined the lowest, which it also tried at 24 other places. DFT tried 2 of the lowest paths, and a lower one may exist. Moves between sites and conformers are taken to be faster than the step. One calculator jumped between all these structures, which is the likely cause of any warning on its trajectory's energy.", "known_errors": ["Against 15 barriers of small molecules on Ru, Rh, Ir and NiAl, derived from measurements (three are those of functionals that match molecular beams, one of them RPBE), the mean absolute error was 0.41 eV (46% of the mean size) in rev-vdW-DF2, 0.50 (55%) in r²SCAN+rVV10, 0.35 (39%) in optB88-vdW and 0.16 (18%) in RPBE. On average rev-vdW-DF2 put the 7 from the gas 0.56 eV (77%) too low, the 5 splittings on the surface 0.29 eV (31%) too low and the 3 recombinations 0.28 eV (22%) too high. In rev-vdW-DF2, 29 differences between them of over 0.2 eV (0.87 on average) were 58% off, and 86% had the right sign. So rev-vdW-DF2 missed our pass mark (0.2 eV and 25%, with differences under 50% off and 85% right in sign). RPBE met it. Trends between faces are barely tested. No measured case had a halogen, a precursor or a large ligand, or was on Mo or a silicide.", "A random 162 steps were searched again on PET-MAD alone, about three times as hard and from another seed. In rev-vdW-DF2 its top was over 0.1 eV lower (about 14% of a typical barrier) in 24, and that much higher in 11. Only 10 of the lower ones were converged saddles that lead to the products, and those were at most 0.5 eV lower.", "As a test of the program alone, VASP made r²SCAN+rVV10 single points on the same structures for 1099 steps of smaller fragments without spin. Its barriers differed from our DFT code's by a mean 0.004 eV (0.6% of their mean size), and by at most 0.03."], "outcome": "The top is a saddle that was converged on DFT's forces, with a negative curvature along its mode. DFT relaxations from its two sides gave the structures before and after it. Those could stop at 0.05 eV/Å, so either may be a shelf and no true minimum.", "top_above_the_reactants_eV": {"rev-vdW-DF2": 1.71, "r²SCAN+rVV10": 1.71, "optB88-vdW": 1.7, "RPBE": 1.8, "range": "0.10 eV, 6% of their mean size (0.01 eV without RPBE)"}, "reaction_energy_eV": {"rev-vdW-DF2": 0.81, "r²SCAN+rVV10": 0.68, "optB88-vdW": 0.81, "RPBE": 1.01, "range": "0.33 eV, 40% of their mean size (0.13 eV without RPBE)", "signs": "agree"}, "rates": {"about": "By transition-state theory, at kT/h over the highest in free energy of the top and the two sides, with no tunnelling, diffusion or count of equivalent paths. Where two fragments meet, a constant is per site, and is to be multiplied by both coverages. The adsorbate's atoms vibrate harmonically on a rigid slab, with imaginary modes and those under 50 cm⁻¹ raised to that, which understates the entropy of what is loosely bound.", "°C": [200, 300, 400], "forward": {"rev-vdW-DF2_zero_point_change_to_the_top_eV": -0.04, "rev-vdW-DF2_prefactor_over_the_top_at_300_°C_per_s": "2.9e+12", "log10_rate_constant_per_s": {"rev-vdW-DF2": [-5.3, -2.2, 0.0], "r²SCAN+rVV10": [-5.3, -2.2, 0.0], "optB88-vdW": [-5.2, -2.1, 0.1], "RPBE": [-6.3, -3.0, -0.7], "range": [1.1, 0.9, 0.8], "range_without_RPBE": [0.1, 0.1, 0.1]}}, "backward": {"rev-vdW-DF2_zero_point_change_to_the_top_eV": -0.03, "rev-vdW-DF2_prefactor_over_the_top_at_300_°C_per_s": "9.7e+12", "log10_rate_constant_per_s": {"rev-vdW-DF2": [3.6, 5.3, 6.5], "r²SCAN+rVV10": [2.3, 4.2, 5.5], "optB88-vdW": [3.7, 5.4, 6.6], "RPBE": [4.7, 6.2, 7.2], "range": [2.4, 2.0, 1.7], "range_without_RPBE": [1.4, 1.2, 1.1]}}}, "in_rev-vdW-DF2": {"apart": {"COH*": "C to 3 Ir", "C*": "C to 3 Ir", "OH*": "O to 2 Ir"}, "along_the_path": {"before": {"eV_against_the_top_on_the_structures_mesh": -1.7, "parting_C1–O2_Å": 1.34, "bonded": "C to 3 Ir"}, "top": {"eV_against_the_top_on_the_structures_mesh": 0.0, "parting_C1–O2_Å": 2.12, "bonded": "C to 3 Ir; O to 1 Ir"}, "after": {"eV_against_the_top_on_the_structures_mesh": -0.66, "parting_C1–O2_Å": 3.19, "bonded": "C to 3 Ir; O to 2 Ir"}}, "at_the_top": {"bonds_to_the_slab_Å": {"C1–Ir(s)": [1.91, 1.91, 2.04], "O2–Ir(s)": [2.1]}, "own_bonds_Å": {"O2–H3": 0.98}, "bader_charge_e": -0.67, "bader_charges_e": {"C1": -0.34, "O2": -0.87, "H3": 0.54}, "work_function_eV": {"clean": 5.75, "with_it": 5.76}, "d_band_centre_of_the_bonded_atoms_when_clean_eV": -2.13, "largest_move_of_a_slab_atom_Å": 0.14, "wavenumbers_cm-1": "169i 115 386 394 461 562 607 872 3598", "structure_Å": "C1 0.00 0.00 1.10; O2 -0.09 1.80 2.21; H3 0.84 1.87 2.51; Ir(s) -1.45 -0.69 0.07; Ir(s) 1.45 -0.70 0.08; Ir(s) -0.01 1.79 0.11"}}, "run_times": ["a search for a fragment's poses with the learned potential PET-MAD (99 atoms): 173 s on 16 vCPUs (AMD EPYC).", "a search for a step's saddles with the learned potential PET-MAD (99 atoms): 510 s on 16 vCPUs (AMD EPYC).", "rev-vdW-DF2 search for a saddle and its ends in our DFT code, with the learned potential PET-MAD choosing the steps (99 atoms): 820 s on 16 vCPUs (AMD EPYC).", "rev-vdW-DF2 relaxation of a slab in our DFT code (96 atoms): 58 s on 16 vCPUs (AMD EPYC).", "rev-vdW-DF2 single point on a slab in our DFT code, with a search for lower electronic states, 3 runs (96 to 99 atoms): 30 to 457 s each on 16 vCPUs (AMD EPYC).", "r²SCAN+rVV10 single point on a slab in our DFT code, with a search for lower electronic states, 2 runs (96 to 99 atoms): 206 to 241 s each on 16 vCPUs (AMD EPYC).", "optB88-vdW single point on a slab in our DFT code, with a search for lower electronic states, 2 runs (96 to 99 atoms): 52 to 64 s each on 16 vCPUs (AMD EPYC).", "RPBE single point on a slab in our DFT code, with a search for lower electronic states, 2 runs (96 to 99 atoms): 39 to 44 s each on 16 vCPUs (AMD EPYC).", "rev-vdW-DF2 force constants of an adsorbate by finite differences in our DFT code (99 atoms): 361 s on 16 vCPUs (AMD EPYC)."]}